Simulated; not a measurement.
{"property": "binding of a point defect to a dislocation", "host": "GaAs", "host_structure": "zinc-blende", "dislocation": "Frank partial of vacancy type", "burgers_vector": "1/3⟨111⟩, 3.27 Å long", "line": "⟨110⟩", "fault_plane": "{111}", "core": "As core", "form": "a bonding that the learned potential proposed, split or spread over 10 Å", "defect": "P in place of Ga", "series": ["Substitutes for Ga, and its vacancy, at the Frank partial of vacancy type (As core) in GaAs, by defect", "P in place of Ga at the dislocations of GaAs, by dislocation"], "definition": "The defect's energy in the perfect crystal less that at its best place found at the core, each over the same cell without it, so that a positive value means attraction. The defect is defined by the atoms added and removed, and may take any shape. The main value has the Fermi level 58% of the way up each method's own gap, which is about as near to the middle as the clean cores stay neutral in both r²SCAN and HSE06, and on each side the charge that HSE06 makes stable there, among those found. The cores' own bands keep their filling. The guest has left its site and is bonded to Ga, as when it changes places with a neighbour, both at the core and in the perfect crystal. No start had the guest and that neighbour far apart, which may be lower still.", "cell": "A periodic cell of 616 atoms, 16.0 Å long along the line, has two straight dislocations of opposite sign, joined by a ribbon of intrinsic stacking fault. Each lies 18 Å from the nearest other, and the cell was strained to cancel its mean stress, except along the line. The two cores are chemically unlike, and can carry opposite charges, which shifts each one's electrostatic potential. One dislocation takes the defect.", "method": "Plane-wave PAW DFT in our DFT code, at 0 K, with no vibrations or spin–orbit coupling. Every run has a cutoff of 330 eV (the middle of its fade, and below the program's default for many elements), with our DFT code's larger frozen core for As, and Gaussian smearing of 0.01 eV. r²SCAN relaxed the structures, at its own lattice. The values in HSE06 and a dielectric-dependent r²SCAN hybrid (8.6% exact exchange, which is 1/ε∞ in r²SCAN) are single points on those. Each supercell's energy follows our DFT code's search for lower electronic states, magnetic ones included. The reference is a perfect supercell of 576 atoms with the same length along the line. Forces are under 0.02 eV/Å, at the k-point (¼, ¼, ¼). Charged cells have Kumagai and Oba's correction, with r²SCAN's static permittivity (a mean of 13.7), and the two cells are aligned by the potential at the atoms farthest from the cores. A charge counts only where our own test finds its carriers bound to the defect, and not spread through the cell or along a core. A carrier that only a hybrid's own relaxation would trap is missed.", "search": "At the core the learned potential PET-MAD made 63 relaxations, from unlike sites and from random leaps. At each charge of the main search another learned potential relaxed 43 starts. DFT relaxed 58 structures: the lowest of those and some sites picked for their strain or bonding, and at other charges its own lowest and some with a bond opened, and some in or beside the form in which the clean core traps a pair of carriers, and some in which the guest had changed places with a neighbour, on selected bonds only. The perfect crystal was searched likewise, with 17 in DFT, some from such a change of places.", "known_errors": "This kind of calculation missed its small check against measurements. In Si, r²SCAN binds neutral O 44% and neutral B 90% more strongly than measured, and neutral Au 53% more weakly, though measurements average over sites. A weaker check of sites, mostly against images of nitride alloys, passed with 9 of 10: in eight cases in GaN, AlN and diamond (four from one experiment) r²SCAN puts the solute on the observed side of the core, as its size alone would, and in GaN it picks the dislocation that gathers more Al, but not the one that gathers more Mg. Binding energies in other hosts, and the charge levels, are unchecked. In 15 repeats, a cell with 1.8 times the atoms changed r²SCAN's binding by 0.025 eV (3%) on average, and by up to 0.08 eV (20%) for a charged dopant in GaAs. In 5, a longer line changed it by 0.016 eV (1%) on average. In 29 random cases, two searches from different seeds, one twice as wide and neither with exchanges of atoms, gave main values within 0.05 eV in 25. For a vacancy and an interstitial in SiC they differed by 0.6 and 0.7 eV (19 and 66%). In 6 cases the energy at some charge differed by over 0.1 eV, so the other charges and the levels are less sure. On 67 bindings in 14 semiconductors, r²SCAN in VASP differed by 0.024 eV (2%) on average, and at most by 0.18 eV (43%), for Cu in InP. That leaves out five in which VASP ended in another spin state, and those in which it gave no value. In 58 tests of r²SCAN, PBEsol and RPBE on small cells, these settings gave forces within 0.5% of those at 600 eV with the default cores.", "doubts": ["Some of these results are doubtful; see the notes after them."], "charge": {"at_the_core": 0, "in_the_perfect_crystal": 0}, "binding_energy_eV": {"r²SCAN": 1.5, "HSE06": 1.57, "dielectric-dependent r²SCAN hybrid": 1.57}, "agreement": "All find attraction. They span 0.07 eV, or 5% of their mean size.", "by_charge": {"+2": {"r²SCAN at the core": "3 As at 2.30–2.46 Å, 0.0 μB, but not stable while the clean core is neutral, so the core itself may hold these carriers", "r²SCAN in the perfect crystal": "1 As + 3 Ga at 2.39–2.45 Å, 0.0 μB"}, "+1": {"r²SCAN at the core": "3 As at 2.30–2.47 Å, 1.0 μB, but not stable while the clean core is neutral, so the core itself may hold these carriers", "r²SCAN in the perfect crystal": "3 Ga + 1 As at 2.40–2.50 Å, 1.0 μB"}, "0": {"r²SCAN at the core": "3 Ga + 1 As at 2.37–2.39 Å, 0.0 μB", "r²SCAN in the perfect crystal": "3 Ga + 1 As at 2.36–2.58 Å, 0.0 μB", "binding_eV": {"r²SCAN": 1.5, "HSE06": 1.57}}, "−1": {"r²SCAN at the core": "1 As + 3 Ga at 2.36–2.39 Å, 1.0 μB, but not stable while the clean core is neutral, so the core itself may hold these carriers", "r²SCAN in the perfect crystal": "3 As at 2.41–2.43 Å, 1.0 μB, and metastable, as freeing carriers to a band gains 0.85 eV"}, "−2": {"r²SCAN at the core": "3 As at 2.30–2.45 Å, 0.0 μB, but not stable while the clean core is neutral, so the core itself may hold these carriers", "r²SCAN in the perfect crystal": "leaves electrons in a band"}}, "charge_levels": {"about": "Transitions between the charges that count, in eV above the perfect crystal's valence edge, so with no shallow, hydrogen-like ones. HSE06 has only the charges that r²SCAN makes stable, or nearly so, in or near its gap, at the core or in the crystal. The core's are given only within the window in which the clean core stays neutral, as judged by the clean array's bands and by opening or forming a bond to trap two carriers, with like trials of one. Here it's narrowed by a deeper trap, which separate runs found by relaxing a guest's charged form without the guest.", "r²SCAN": {"crystal's_gap": 0.96, "in_the_perfect_crystal": {"+2/+1": 0.16, "+1/0": 0.54}, "window": [0.5, 0.77], "at_the_core": "none found", "binding_eV_with_the_Fermi_level_at_the_window's_ends": [1.47, 1.5]}, "HSE06": {"crystal's_gap": 1.36, "in_the_perfect_crystal": {"+2/+1": 0.44, "+1/0": 0.78}, "window": [0.74, 1.06], "at_the_core": "none found", "binding_eV_with_the_Fermi_level_at_the_window's_ends": [1.52, 1.57]}}, "by_place": {"about": "r²SCAN's binding at each unlike place that it relaxed, with the charge 0 there and in the perfect crystal. In the crystal the guest has changed places with a neighbour, so a place where it has kept its site is omitted, unless that is the best. Where the guest has left its site, x and y are its own, and the volume is that site's.", "columns": ["x from the core's middle (Å)", "y", "the clean site's volume (% over the crystal's)", "nearest atoms", "binding (eV)"], "rows": [[-0.6, 4.3, 2.6, "3 Ga + 1 As at 2.37–2.39 Å", 1.5], [0.5, 1.2, 2.6, "2 As + 2 Ga at 2.36–2.49 Å", 1.33], [0.6, 0.9, 2.6, "1 As + 2 Ga at 2.32–2.37 Å", 1.31], [-3.0, -0.2, 2.6, "3 Ga + 1 As at 2.37–2.91 Å", 1.28], [-0.8, 4.2, -2.4, "3 Ga + 1 As at 2.37–2.50 Å", 1.09], [-0.7, 4.2, -2.4, "2 As + 2 Ga at 2.39–2.51 Å", 0.99], [-4.5, -3.6, 16.5, "1 As + 3 Ga at 2.41–2.44 Å", 0.97], [0.2, 2.0, 8.1, "2 As + 2 Ga at 2.37–2.56 Å", 0.87], [-4.4, -3.6, 16.5, "3 Ga + 1 As at 2.41–2.53 Å", 0.86]]}, "structures_in_r²SCAN": {"about": "Of the main states. Atoms are given in Å from the guest, with z along the line, and at the core y normal to {111}. The crystal's nearest neighbours are 2.45 Å apart. A Löwdin charge depends on its basis, and suits only a comparison of the two places.", "clean_core": {"period_ang": 8.02, "in_8.02_ang_of_line": {"rings_of_3_4_5_or_7_atoms": {"5": 7, "7": 7}, "atoms_without_their_four_usual_neighbours": {"As bonded to 1 As and 2 Ga": 1, "As bonded to 1 As and 3 Ga": 5, "As bonded to 3 Ga": 1}}, "shortest_and_longest_bonds_ang": {"Ga–As": [2.4, 2.64], "As–As": [2.52, 2.53]}, "least_and_greatest_bond_angle_deg": [88, 135]}, "at_the_core": {"ang_from_the_core's_middle": 4.3, "side": "away from the extra half-plane (stretched)", "clean_site's_Voronoi_volume_percent_over_the_crystal's": 2.6, "clean_site's_neighbours": {"As": 4}, "electron's_potential_energy_at_the_clean_site_over_the_far_atoms'_eV": -0.0, "nearest_atoms": "3 Ga + 1 As at 2.37–2.39 Å", "ang_off_its_site": 2.69, "host_atoms_that_moved_over_0.3_bonds": 3, "Lowdin_charge_e": -0.04, "moment_added_to_the_cell_muB": 0.0, "shape": "The guest has left its site and is bonded to Ga, as when it changes places with a neighbour. The clean site is the one that it has left.", "atoms": ["P 0.00 0.00 0.00", "Ga -1.24 0.30 -2.00", "As -0.31 -2.35 -0.06", "Ga 2.03 1.25 0.04", "Ga -1.27 0.39 1.99", "As -1.24 2.84 -2.03", "As -1.27 2.89 2.03", "As 1.00 -3.08 1.91", "As 3.17 0.53 -1.96", "As 3.17 0.57 2.07", "As -0.09 -0.36 3.99", "As 1.22 -3.50 -1.57", "As -3.44 -0.94 -1.95", "Ga 3.08 -1.91 -1.87", "As -3.46 -0.91 2.02", "As 0.01 -0.15 -4.19", "As 2.05 3.68 0.05", "Ga 3.19 -1.84 2.10", "Ga -2.43 3.53 0.00"]}, "in_the_perfect_crystal": {"nearest_atoms": "3 Ga + 1 As at 2.36–2.58 Å", "ang_off_its_site": 2.67, "host_atoms_that_moved_over_0.3_bonds": 1, "Lowdin_charge_e": -0.1, "moment_added_to_the_cell_muB": 0.0, "relaxation_volume_from_the_cell's_pressure_ang3": 5.8, "shape": "The guest has left its site and is bonded to Ga, as when it changes places with a neighbour.", "atoms": ["P 0.00 0.00 0.00", "Ga 2.27 0.64 0.00", "Ga -1.14 0.64 -1.96", "Ga -1.13 0.63 1.97", "As 0.00 -2.58 0.01", "As -1.16 3.08 -2.01", "As 2.32 3.08 0.00", "As -1.16 3.08 2.02", "As 3.45 -0.21 -1.99", "As -3.45 -0.21 -1.99", "As 0.00 -0.21 -3.98", "As 3.45 -0.21 1.99", "As -3.45 -0.21 2.00", "As 0.00 -0.21 3.99", "As 1.20 -3.54 -2.08", "As 1.21 -3.55 2.09", "As -2.42 -3.55 0.00"]}}, "notes_on_the_results": {"doubts": ["With the guest replaced by Ga again, the dislocation relaxed up to 0.13 eV below the clean cell in r²SCAN. In every method such a fall is taken off the binding of each state whose core has changed in that way, which the main one's hasn't. A state that is only about halfway there is unsure by the whole fall, and a level includes any difference between its two charges' falls.", "Atoms over two bonds from the defect moved by up to 1.0 Å, so the core has shifted or been rebuilt, and the value holds for one defect in each 16 Å of line."]}, "run_times": ["r²SCAN relaxation of the host alone in the dipole's cell, with a search for lower electronic states, in our DFT code (616 atoms): 56 s on one H200.", "a search of a defect's sites and shapes, with the learned potential PET-MAD, 2 runs (576 to 616 atoms): 173 to 323 s each on 16 vCPUs (AMD EPYC, AMD EPYC 9755).", "r²SCAN relaxation of the defect in the dipole's cell, with a search for lower electronic states, in our DFT code, 58 runs (616 atoms): 56 to 162 s each on one H100.", "relaxations with a learned potential, and not DFT, 10 runs (576 to 616 atoms): 2 to 11 s each on one shared H100.", "r²SCAN relaxation of the host after the guest has left, in the dipole's cell, with a search for lower electronic states, in our DFT code, 7 runs (616 atoms): 59 to 74 s each on one H100.", "HSE06 single point of the defect in the dipole's cell, with a search for lower electronic states, in our DFT code, 4 runs (616 atoms): 115 to 138 s each on one H100.", "HSE06 single point of the host alone in the dipole's cell, with a search for lower electronic states, in our DFT code (616 atoms): 108 s on one H200.", "HSE06 single point of the host after the guest has left, in the dipole's cell, with a search for lower electronic states, in our DFT code (616 atoms): 122 s on one H100.", "r²SCAN relaxation of carriers that the clean core traps, in the dipole's cell, with a search for lower electronic states, in our DFT code, 2 runs (616 atoms): 76 to 83 s each on one H200.", "HSE06 single point of carriers that the clean core traps, in the dipole's cell, with a search for lower electronic states, in our DFT code (616 atoms): 102 s on one H200.", "r²SCAN relaxation of carriers that the clean core traps, in the dipole's cell, with a search for lower electronic states, in our DFT code, 6 runs (616 atoms): 65 to 167 s each on one H100.", "HSE06 single point of carriers that the clean core traps, in the dipole's cell, with a search for lower electronic states, in our DFT code, 2 runs (616 atoms): 119 to 142 s each on one H100.", "dielectric-dependent r²SCAN hybrid single point of the defect in the dipole's cell, with a search for lower electronic states, in our DFT code (616 atoms): 159 s on one H100.", "dielectric-dependent r²SCAN hybrid single point of the host alone in the dipole's cell, with a search for lower electronic states, in our DFT code (616 atoms): 134 s on one H200.", "r²SCAN relaxation of the host alone in the perfect supercell, with a search for lower electronic states, in our DFT code (576 atoms): 41 s on one H100.", "r²SCAN relaxation of the defect in the perfect supercell, with a search for lower electronic states, in our DFT code, 17 runs (576 atoms): 47 to 202 s each on one H100.", "HSE06 single point of the defect in the perfect supercell, with a search for lower electronic states, in our DFT code, 3 runs (576 atoms): 95 to 109 s each on one H100.", "HSE06 single point of the host alone in the perfect supercell, with a search for lower electronic states, in our DFT code (576 atoms): 87 s on one H200.", "dielectric-dependent r²SCAN hybrid single point of the defect in the perfect supercell, with a search for lower electronic states, in our DFT code (576 atoms): 129 s on one H100.", "dielectric-dependent r²SCAN hybrid single point of the host alone in the perfect supercell, with a search for lower electronic states, in our DFT code (576 atoms): 114 s on one H200."]}